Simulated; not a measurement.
{"material": "amorphous W₅₁Y₂₀Zr₁₇Al₁₂", "nominal_atomic_percent": {"Al": 12.0, "W": 51.0, "Y": 20.0, "Zr": 17.0}, "how_its_cells_were_made": "The learned potential PET-MAD-S 1.6 cooled 6 melts of about 100 atoms (starting temperature 3000 to 3300 K) at 33 to 36 K/ps, with its pressure corrected to DFT's, to 45% of their starting temperature, and then to 300 K in a few ps. VASP, in r²SCAN at one k-point, without spin, then relaxed each glass's atoms and volume at 0 K. So fast a quench leaves more disorder than a real glass has, and the composition may really crystallise or unmix.", "cells": 6, "density": {"method": "The volume that VASP's r²SCAN gave after the learned potential's quench.", "known_error": "Against 31 measured amorphous metals it was 3% high on average, and its root-mean-square error in a change was 9%.", "g_per_cm3": 10.6}, "resistivity": {"method": "Calculated by the Kubo–Greenwood formula, in r²SCAN without spin, by our plane-wave PAW DFT code, at 500 eV on a shifted 3×3×3 mesh. The formula's delta function is broadened to a half-width of 0.1 eV at 1/e of its height. The cells' conductivities are averaged over the axes and then over the cells. The structure is VASP's relaxed one, with no thermal motion, so the temperature enters only by the Fermi function. Spin–orbit coupling, localisation beyond the cell, and a real sample's impurities, voids and surfaces are left out.", "known_error": "It narrowly missed our bar on 93 measured amorphous metals with under 40% of Mn, Fe and Co. It was about 10% low on average, and the root-mean-square error of the logarithm was 26% (32% among films), against 53% for one constant. By a split made afterwards, the 71 that are based on transition metals give 21% against 28%, with 83% of clearly different pairs in the right order, where our bar is 85%. All ten that measure over 300 µΩ cm came out at 0.4 to 0.7 of that. Only one of the 93 held nitrogen, and none was a boride or phosphide of an early transition metal.", "numerical_tests": "In tests on other cells, a 4×4×4 mesh moved seven resistivities by −2 to +7%. In PBEsol, 200 atoms moved three glasses' by about 1%, and raised a better conductor's by 19%. Our own sum on VASP's matrix elements agreed within 3% in three cells, in r²SCAN and PBEsol.", "cautions": ["Some of these results are doubtful; see the notes after them."], "at_300_k_microohm_cm": 182.0, "its_standard_error_over_the_cells": 3.0, "by_cell_microohm_cm": {"1": 179.0, "2": 183.0, "3": 172.0, "4": 196.0, "5": 183.0, "6": 180.0}, "at_other_broadenings_microohm_cm": {"0.05 eV": 188.0, "0.2 eV": 176.0, "0.4 eV": 169.0}, "notes_on_the_results": {"cautions": ["In cells 1, 3, 4, 5 and 6, the program found no broadening at which the conductivity is level at 300 K.", "Among the checked alloys that were calculated at 100 to 200 µΩ cm, one constant did as well as this method (22%), so a small difference from another such alloy may not be real."]}}, "thermal_conductivity": {"method": "The electrons' part is from the same Kubo–Greenwood sums, in r²SCAN without spin, by our plane-wave PAW DFT code. The vibrations' part is by the harmonic theory of Allen and Feldman, in r²SCAN without spin, by our plane-wave PAW DFT code. That relaxed the atoms of cells 1 and 2 again, and found the force constants by perturbation theory, at 500 eV and Γ with the levels smeared by 0.2 eV. They were interpolated to 4×4×4 wavevectors, and the theory's delta function was given a standard deviation of 0.45 meV. The structure is frozen at every temperature. Anharmonicity and the long free paths of sound waves are left out.", "known_error": "It failed our check on 17 totals from laboratories, with a root-mean-square error of the logarithm of 44%, against 42% for a guess from one resistivity for all. Without one paper's three Fe–Sn films, whose values are indirect, those are 27 and 39%. By a split made afterwards, the seven non-magnetic ones, all bulk glasses of Zr or Pd, give 9 and 15%, but are too few to judge by. The electrons' part has the resistivity's error. In five non-magnetic glasses the vibrations' part was 0.4 to 0.8 of what the measured total leaves after the Wiedemann–Franz law. Only room temperature was compared.", "total_at_300_k_w_per_m_k": 4.5, "electrons_part_at_300_k_w_per_m_k": 4.06, "their_lorenz_number_v2_per_k2": 2.47e-08, "vibrations_part_at_300_k_w_per_m_k": 0.43, "total_by_temperature_w_per_m_k": {"100 K": 1.7, "150 K": 2.42, "200 K": 3.11, "250 K": 3.8, "300 K": 4.5, "400 K": 5.9, "500 K": 7.31, "600 K": 8.74}}, "thermopower": {"method": "The same Kubo–Greenwood sums, in r²SCAN without spin, by our plane-wave PAW DFT code.", "known_error": "It isn't converged in the mesh or the broadening, and halving or doubling that flipped its sign in about a third of 270 alloys. In three papers' nine glasses, eight of them based on Ca or Ga, its sign was right, and its root-mean-square error was 4 µV/K, against 6 for guessing zero. It didn't follow their changes with composition.", "at_300_k_microvolt_per_k": 2.2, "its_standard_error_over_the_cells": 1.0, "at_other_broadenings_microvolt_per_k": {"0.05 eV": 3.2, "0.2 eV": 1.7}}, "density_of_states": {"method": "Our sums over the same levels, in r²SCAN without spin, by our plane-wave PAW DFT code, each broadened by exp(−x²/s²) with s = 0.15 eV, and counting both spins.", "known_error": "It wasn't checked against measurements. A measured Sommerfeld coefficient is larger than the bare one, by the electrons' coupling to vibrations and spins.", "at_the_fermi_level_per_ev_and_atom": 0.79, "bare_sommerfeld_coefficient_mj_per_k2_and_mole_of_atoms": 1.9, "by_depth_below_the_fermi_level_per_ev_and_atom": {"0.5 eV": 0.95, "1 eV": 1.05, "1.5 eV": 1.1, "2 eV": 1.09, "2.5 eV": 1.0, "3 eV": 0.85, "3.5 eV": 0.72, "4 eV": 0.58, "4.5 eV": 0.48, "5 eV": 0.37, "5.5 eV": 0.22, "6 eV": 0.17, "6.5 eV": 0.14, "7 eV": 0.1, "7.5 eV": 0.09, "8 eV": 0.06}}, "thermodynamics": {"method": "Our harmonic sums over the modes of cells 1 and 2, in r²SCAN without spin, by our plane-wave PAW DFT code, at constant volume and with no part for electrons or spins.", "known_error": "They weren't checked against measurements. They leave out anharmonicity, expansion, the glass transition and the configurational entropy.", "heat_capacity_j_per_g_k": {"100 K": 0.133, "150 K": 0.16, "200 K": 0.172, "250 K": 0.178, "300 K": 0.182, "400 K": 0.186, "500 K": 0.188, "600 K": 0.189}, "vibrational_entropy_at_300_k_j_per_k_and_mole_of_atoms": 37.6, "zero_point_energy_mev_per_atom": 27.3}, "run_times": ["r²SCAN ground state and Kubo–Greenwood sums in our DFT code, 6 runs (100 atoms): 308 to 360 s each on 16 vCPUs (AMD EPYC).", "r²SCAN relaxation, perturbation theory and Allen–Feldman sums in our DFT code, 2 runs (100 atoms): 3,277 to 3,453 s each on 16 vCPUs (AMD EPYC)."]}